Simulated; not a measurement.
{"formula": "K3Sc2PaTe6", "space_group": "C2/m", "property": "electric field gradients and quadrupole couplings", "method": {"name": "r²SCAN+rVV10", "program": "dft", "known_error": "In our tests on 74 crystals, none a known magnet or with a U, 83 quadrupole couplings lay typically 10% from the measured ones, but small ones can be far off, and in four salts with nearly degenerate d orbitals Fe's Mössbauer splittings were mostly 1.6 to 3 times too large."}, "notes": ["The gradients are for atoms at rest. Vzz is the tensor's principal value of largest size. A coupling is the size of eQVzz/h, for the isotope's tabulated quadrupole moment Q (Stone, IAEA, INDC(NDS)-0833, 2021). A site's number counts its element's sites in the structure's order.", "Spin–orbit coupling is left out, which can move the gradients at and beside Pa and Te. In our tests it moved some heavy elements' by next to nothing, and Bi's in Bi₂Se₃ by over half.", "The gradients are those of the magnetic state, whose order, uneven filling of the orbitals or slight distortion can give a site a gradient or an asymmetry that the structure's symmetry forbids. Where it makes a site's atoms differ, the largest is given. An NQR line leaves out the hyperfine field of that order, which would split it.", "The remaining notes are on the crystal's structure and ground state.", "Few compounds of Pa have been made, so a missing competing phase is likelier than usual.", "A partly filled 5f shell has several states in r²SCAN, and a calculation can end in one that is up to 0.1 eV per atom above the lowest, with another gap and another ranking of the magnetic orders. In our tests, r²SCAN's volumes for metals with moments on uranium, plutonium or americium ran from 6% too small to 15% too large.", "The ground state's moments on protactinium are the spins alone, without the orbital moments that spin–orbit coupling brings. The real moments on protactinium, and their order, may be quite different, and in many such metals they vanish.", "DFT can miss strong correlation in the 5f bands of protactinium, so the real states at the Fermi level may be quite different.", "r²SCAN+rVV10 can give a metal moments that are too large, or that the real one lacks, and can choose the wrong order."], "caution": "The crystal's structure or ground state is in some doubt; see the notes after the results.", "values": {"sites": {"K1": {"Vzz_1e21_V_per_m2": -1.21, "asymmetry": 0.12, "isotope": "39K", "quadrupole_coupling_size_MHz": 1.76, "highest_NQR_line_MHz": 0.882}, "K2": {"Vzz_1e21_V_per_m2": -1.13, "asymmetry": 0.16, "isotope": "39K", "quadrupole_coupling_size_MHz": 1.64, "highest_NQR_line_MHz": 0.826}, "Sc": {"Vzz_1e21_V_per_m2": -0.39, "asymmetry": 0.22, "Vzz_axis": "at 36° to its shortest bond (to Te)", "isotope": "45Sc", "quadrupole_coupling_size_MHz": 2.07, "highest_NQR_line_MHz": 0.44}, "Pa": {"Vzz_1e21_V_per_m2": null}, "Te1": {"Vzz_1e21_V_per_m2": -6.35, "asymmetry": 0.35}, "Te2": {"Vzz_1e21_V_per_m2": -6.42, "asymmetry": 0.31}}}, "structure": {"cell": {"a": 7.537, "b": 13.074, "c": 8.499, "beta": 107.28}, "sites": [["K", "2a", 0, 0, 0], ["K", "4g", 0, 0.3378, 0], ["Sc", "4h", 0, 0.167, 0.5], ["Pa", "2d", 0, 0.5, 0.5], ["Te", "4i", 0.222, 0, 0.7059], ["Te", "8j", 0.2426, 0.3267, 0.7077]], "relaxed_in": "r²SCAN+rVV10", "starting_structure": "a calculated one from the Alexandria database"}, "ground_state": {"method": "r²SCAN+rVV10", "program": "dft", "energy_above_hull_meV_per_atom": 19, "magnetic_order": "ferromagnetic", "kind_of_order_is_decided_in_this_method": false}, "notes_on_the_results": {"notes": ["In 10²¹ V/m², Vzz comes out as +5.19 (asymmetry 0.47) at Pa. That isn't given as a value, since the f shell may be partly filled, and this calculation can't be relied on for which of its orbitals are filled.", "At K1, K2, Te1 and Te2, a coarser mesh of k-points may change the gradient by up to a quarter, or by 0.04 × 10²¹ V/m² where it is small.", "The remaining notes are on the crystal's structure and ground state.", "The magnetic order is undecided, since an order that lay near or below parallel spins in rougher runs has no final run on this structure."]}, "run_times": {"this_property": ["r²SCAN+rVV10 single point with electric field gradients, with its SCF unconverged, 2 runs (24 atoms, spin-polarised): 28 min (120 k-points) and 59 min (240 k-points) on 16 vCPUs (Intel Xeon).", "r²SCAN+rVV10 single point with electric field gradients (24 atoms, 240 k-points, spin-polarised): 98 min on 16 vCPUs (Intel Xeon).", "r²SCAN+rVV10 single point with electric field gradients (24 atoms, 120 k-points, spin-polarised): 45 min on 32 vCPUs (Intel Xeon).", "Together these used 73 vCPU-hours."]}}